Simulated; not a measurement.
{"material": "CoSi₂ on O-terminated diamond(001)", "family": "contacts to diamond", "design": {"semiconductor": "diamond", "face": "(001)", "contact": "CoSi2", "termination": "O"}, "name": "CoSi₂ on O-terminated diamond(001)", "semiconductor": "diamond", "semiconductor_face": "(001)", "contact": "CoSi2", "contact_structure": "fluorite type", "contact_space_group": "Fm-3m", "spin": "none, so any magnetic order is left out", "terminating_element": "O", "segregated_element": null, "method": "Periodic cells of alternating semiconductor and contact, each with two interfaces and its own orientation of the contact, which takes the strain. The learned potential PET-MAD chose each cell's endings and arrangement. Our DFT code then relaxed all but the semiconductor's middle in r²SCAN (PAW, 480 eV). A barrier joins r²SCAN's Fermi level to the bulk's HSE06 band edges through the electrostatic potential in that middle, with spin–orbit coupling in the valence edge. It and the interface energy are means of the cell's two interfaces. The interface energy is against the bulk semiconductor and the strained contact, whose strain energy is the learned potential's, at the chemical potentials given, which are in the middle of any range that is left free, and against the pure element for any added atoms. That with no reservoir has each cell at the potentials that favour it least, of those that the two crystals allow. A relaxation has settled once its forces are under 0.12 eV/Å and the next step promises under 0.03 eV, or once they are under 0.35 eV/Å and two steps have gained under 0.03 eV.", "check_against_measurements": {"summary": "This method failed its comparison with measurements on such contacts. Against published hole barriers of 38 contacts on bare or terminated diamond, it was 0.62 eV off (root mean square), and 0.31 eV too high on average. The difference between two contacts or terminations was 0.66 eV off, which ties with the 0.67 eV of predicting none. Compounds and interface energies are unchecked. That comparison came before terminated faces were made to keep their order, and a rerun of most of those cases was no better. The calculated gap is 5.30 eV, against a measured 5.47 (as quoted by Baumann and Nemanich, Journal of Applied Physics 83, 2072, 1998). So these values are this method's, and aren't known to be a real contact's.", "properties": {}}, "notes": ["the interface energy includes the added atoms' binding, against their own gas or crystal, so it can be negative", "every interface is clean and at 0 K; the search lets the outer 3 to 4 Å of each crystal mix, which for a reactive metal can take up most or all of the contact, as that may be only 11 Å thick", "the search is short and can miss the lowest arrangement, and the barriers have no image lowering or band bending", "the k-mesh is shifted to leave out the zone's centre, so states at a band's very edge aren't sampled; a negative barrier means that the Fermi level lies in the band, and its size is rough", "VASP supplied the band edges' small steps from the k-mesh to the true extrema, and the spin–orbit shift", "each face has one terminating atom for each of its outer atoms, and the search favoured arrangements that keep that layer on it under the contact"], "electron_barrier_eV": 3.18, "hole_barrier_eV": 2.11, "hse06_band_gap_eV": 5.3, "interface_energy_J_per_m2": -1.59, "interface_energy_with_no_reservoir_J_per_m2": -1.56, "values_are": "means over the cells", "cells_without_a_result": 0, "barrier_standard_error_eV": 0.37, "barrier_standard_error_is": "from the 0.52 eV by which such a contact's cells usually scatter", "chemical_potentials_against_the_elements_eV": {"C": 0.0, "Co": -0.62, "Si": -0.31}, "cells": [{"contact_face": "(100)", "contact_strains_percent": [-5.3, -5.3], "area_angstrom2": 25.4, "formula": "C88Co10O8Si20", "electron_barrier_eV": 3.53, "hole_barrier_eV": 1.76, "interface_energy_J_per_m2": -1.83, "rough_electron_barriers_at_the_semiconductors_upper_and_lower_faces_from_the_field_in_its_middle_eV": [3.89, 3.17], "k_mesh": [6, 6, 1], "largest_force_eV_per_angstrom": 0.264, "relaxation_settled": true, "thickest_mixed_layer_angstrom": 0.0, "contact_atoms": 30, "contact_atoms_over_3.6_angstrom_from_the_semiconductors": 24, "structure_from_the_learned_potential": {"lattice_angstrom": [[5.035, 0.0, 0.0], [0.0, 5.035, 0.0], [2.526, -1.262, 36.671]], "species": ["Co", "Co", "Si", "Si", "Si", "Si", "Co", "Co", "O", "O", "O", "O", "C", "C", "C", "C", "C", "C", "C", "C", "C", "C", "C", "C", "C", "C", "C", "C", "C", "C", "C", "C", "C", "C", "C", "C", "C", "C", "C", "C", "C", "C", "C", "C", "C", "C", "C", "C", "C", "C", "C", "C", "C", "C", "C", "C", "C", "C", "C", "C", "C", "C", "C", "C", "C", "C", "C", "C", "C", "C", "C", "C", "C", "C", "C", "C", "C", "C", "C", "C", "C", "C", "C", "C", "C", "C", "C", "C", "C", "C", "C", "C", "C", "C", "C", "C", "C", "C", "C", "C", "O", "O", "O", "O", "Si", "Si", "Si", "Si", "Co", "Co", "Si", "Si", "Si", "Si", "Co", "Co", "Si", "Si", "Si", "Si", "Co", "Co", "Si", "Si", "Si", "Si"], "cartesian_positions_angstrom": [[0.007, 2.613, -14.177], [2.524, 4.922, -14.168], [3.795, 1.242, -12.871], [1.258, 1.245, -12.872], [1.266, 3.766, -12.598], [3.789, 3.764, -12.597], [2.525, 2.315, -11.318], [5.045, 0.15, -11.259], [1.289, 1.293, -10.17], [3.764, 1.292, -10.172], [2.529, 3.769, -9.696], [0.009, 3.79, -9.664], [3.368, 1.261, -8.874], [1.674, 1.262, -8.87], [3.759, 3.775, -8.841], [1.281, 3.776, -8.838], [1.306, 0.011, -8.017], [3.74, 0.008, -8.019], [3.739, 2.515, -8.009], [1.297, 2.509, -8.007], [0.006, 0.022, -7.158], [5.036, 2.491, -7.158], [2.521, 5.018, -7.079], [2.517, 2.549, -7.079], [0.001, 3.777, -6.258], [5.04, 1.258, -6.246], [2.519, 1.266, -6.211], [2.516, 3.78, -6.195], [1.258, 1.257, -5.338], [3.785, 3.779, -5.339], [3.784, 1.259, -5.341], [1.25, 3.778, -5.337], [1.253, 2.519, -4.448], [3.782, 2.519, -4.45], [1.252, -0.0, -4.446], [3.785, 0.002, -4.448], [2.518, 2.518, -3.561], [2.518, 0.0, -3.561], [0.0, 2.518, -3.561], [0.0, 0.0, -3.561], [2.518, 3.777, -2.67], [2.518, 1.259, -2.67], [0.0, 3.777, -2.67], [0.0, 1.259, -2.67], [3.777, 1.259, -1.78], [3.777, 3.777, -1.78], [1.259, 1.259, -1.78], [1.259, 3.777, -1.78], [3.777, 2.518, -0.89], [3.777, 5.036, -0.89], [1.259, 2.518, -0.89], [1.259, 5.036, -0.89], [0.0, 0.0, 0.0], [0.0, 2.518, 0.0], [2.518, 0.0, 0.0], [2.518, 2.518, 0.0], [0.0, 1.259, 0.89], [0.0, 3.777, 0.89], [2.518, 1.259, 0.89], [2.518, 3.777, 0.89], [1.259, 3.777, 1.78], [1.259, 1.259, 1.78], [3.777, 3.777, 1.78], [3.777, 1.259, 1.78], [1.259, 0.0, 2.67], [1.259, 2.518, 2.67], [3.777, 0.0, 2.67], [3.777, 2.518, 2.67], [2.518, 2.518, 3.561], [2.518, 0.0, 3.561], [5.036, 2.518, 3.561], [5.036, 0.0, 3.561], [5.037, 1.259, 4.442], [5.035, 3.777, 4.444], [2.52, 1.258, 4.457], [2.517, 3.776, 4.454], [3.794, 1.259, 5.34], [1.245, 1.261, 5.338], [1.245, 3.777, 5.337], [3.789, 3.781, 5.337], [1.248, 0.002, 6.228], [3.796, 5.036, 6.231], [3.793, 2.521, 6.228], [1.248, 2.519, 6.23], [2.521, 0.004, 7.068], [2.521, 2.522, 7.065], [0.006, 5.038, 7.17], [5.038, 2.52, 7.166], [2.523, 3.78, 7.926], [2.524, 1.266, 7.927], [5.041, 1.263, 8.095], [0.005, 3.778, 8.098], [3.696, 3.79, 8.907], [3.697, 1.268, 8.907], [1.35, 1.262, 8.909], [1.349, 3.77, 8.91], [3.375, 2.534, 9.722], [1.668, 5.028, 9.716], [3.313, 0.018, 9.737], [1.732, 2.508, 9.743], [3.904, 2.57, 10.975], [1.144, 4.99, 10.971], [3.706, 0.054, 11.028], [1.345, 2.478, 11.034], [4.08, 2.82, 12.584], [0.958, 4.716, 12.574], [3.445, 0.323, 12.62], [1.593, 2.201, 12.628], [5.043, 1.24, 13.84], [2.526, 3.787, 13.861], [1.27, 5.032, 15.368], [3.789, 2.512, 15.317], [1.268, 2.512, 15.319], [3.792, 5.027, 15.371], [2.531, 1.293, 16.751], [5.05, 3.728, 16.754], [3.793, 2.51, 18.243], [1.275, 5.027, 18.129], [3.791, 5.028, 18.129], [1.274, 2.509, 18.246], [5.05, 1.177, 19.618], [2.533, 3.839, 19.619], [1.275, 2.507, 20.965], [3.794, 5.025, 21.138], [1.274, 5.024, 21.137], [3.793, 2.509, 20.966]]}, "structure_relaxed_in_r2scan": {"lattice_angstrom": [[5.035, 0.0, 0.0], [0.0, 5.035, 0.0], [2.516, -1.249, 36.713]], "species": ["Co", "Co", "Si", "Si", "Si", "Si", "Co", "Co", "O", "O", "O", "O", "C", "C", "C", "C", "C", "C", "C", "C", "C", "C", "C", "C", "C", "C", "C", "C", "C", "C", "C", "C", "C", "C", "C", "C", "C", "C", "C", "C", "C", "C", "C", "C", "C", "C", "C", "C", "C", "C", "C", "C", "C", "C", "C", "C", "C", "C", "C", "C", "C", "C", "C", "C", "C", "C", "C", "C", "C", "C", "C", "C", "C", "C", "C", "C", "C", "C", "C", "C", "C", "C", "C", "C", "C", "C", "C", "C", "C", "C", "C", "C", "C", "C", "C", "C", "C", "C", "C", "C", "O", "O", "O", "O", "Si", "Si", "Si", "Si", "Co", "Co", "Si", "Si", "Si", "Si", "Co", "Co", "Si", "Si", "Si", "Si", "Co", "Co", "Si", "Si", "Si", "Si"], "cartesian_positions_angstrom": [[0.004, 2.588, -14.187], [2.522, 4.937, -14.182], [3.786, 1.239, -12.873], [1.257, 1.239, -12.874], [1.261, 3.76, -12.626], [3.782, 3.76, -12.626], [2.521, 2.326, -11.349], [5.039, 0.134, -11.31], [1.268, 1.292, -10.172], [3.772, 1.292, -10.173], [2.518, 3.762, -9.699], [0.001, 3.802, -9.673], [3.369, 1.257, -8.886], [1.671, 1.257, -8.885], [3.761, 3.777, -8.848], [1.276, 3.775, -8.845], [1.299, 0.007, -8.02], [3.738, 0.008, -8.023], [3.744, 2.512, -8.018], [1.294, 2.51, -8.015], [-0.002, 0.022, -7.162], [5.036, 2.494, -7.158], [2.52, 5.014, -7.084], [2.52, 2.55, -7.086], [0.003, 3.778, -6.261], [5.037, 1.258, -6.25], [2.52, 1.263, -6.222], [2.519, 3.78, -6.197], [1.259, 1.26, -5.346], [3.788, 3.78, -5.342], [3.78, 1.263, -5.347], [1.251, 3.778, -5.342], [1.252, 2.519, -4.454], [3.784, 2.52, -4.454], [1.253, 0.001, -4.453], [3.783, 0.005, -4.455], [2.518, 2.518, -3.561], [2.518, 0.0, -3.561], [0.0, 2.518, -3.561], [0.0, 0.0, -3.561], [2.518, 3.777, -2.67], [2.518, 1.259, -2.67], [0.0, 3.777, -2.67], [0.0, 1.259, -2.67], [3.777, 1.259, -1.78], [3.777, 3.777, -1.78], [1.259, 1.259, -1.78], [1.259, 3.777, -1.78], [3.777, 2.518, -0.89], [3.777, 5.036, -0.89], [1.259, 2.518, -0.89], [1.259, 5.036, -0.89], [0.0, 0.0, 0.0], [0.0, 2.518, 0.0], [2.518, 0.0, 0.0], [2.518, 2.518, 0.0], [0.0, 1.259, 0.89], [0.0, 3.777, 0.89], [2.518, 1.259, 0.89], [2.518, 3.777, 0.89], [1.259, 3.777, 1.78], [1.259, 1.259, 1.78], [3.777, 3.777, 1.78], [3.777, 1.259, 1.78], [1.259, 0.0, 2.67], [1.259, 2.518, 2.67], [3.777, 0.0, 2.67], [3.777, 2.518, 2.67], [2.518, 2.518, 3.561], [2.518, 0.0, 3.561], [5.036, 2.518, 3.561], [5.036, 0.0, 3.561], [5.035, 1.259, 4.445], [5.036, 3.776, 4.449], [2.521, 1.258, 4.454], [2.517, 3.776, 4.454], [3.791, 1.26, 5.342], [1.247, 1.262, 5.338], [1.248, 3.779, 5.344], [3.787, 3.776, 5.342], [1.245, 0.005, 6.229], [3.793, 5.035, 6.229], [3.791, 2.518, 6.231], [1.242, 2.518, 6.233], [2.518, 0.002, 7.067], [2.518, 2.519, 7.07], [0.003, 5.037, 7.174], [5.032, 2.519, 7.178], [2.516, 3.78, 7.925], [2.516, 1.26, 7.926], [5.037, 1.258, 8.101], [-0.008, 3.78, 8.101], [3.69, 3.788, 8.91], [3.696, 1.264, 8.905], [1.34, 1.257, 8.909], [1.335, 3.77, 8.902], [3.364, 2.526, 9.717], [1.67, 5.025, 9.715], [3.304, 0.014, 9.736], [1.728, 2.514, 9.735], [3.904, 2.519, 10.968], [1.138, 5.034, 10.969], [3.703, 0.015, 11.028], [1.33, 2.514, 11.027], [4.047, 2.798, 12.586], [0.982, 4.744, 12.582], [3.491, 0.266, 12.633], [1.538, 2.255, 12.633], [5.038, 1.252, 13.841], [2.518, 3.78, 13.869], [1.252, 5.027, 15.372], [3.787, 2.52, 15.351], [1.262, 2.51, 15.353], [3.776, 5.037, 15.373], [2.52, 1.272, 16.779], [5.037, 3.757, 16.786], [3.778, 2.514, 18.228], [1.262, 5.032, 18.177], [3.778, 5.032, 18.177], [1.261, 2.514, 18.228], [5.037, 1.219, 19.637], [2.52, 3.809, 19.638], [1.261, 2.514, 21.004], [3.779, 5.032, 21.117], [1.261, 5.031, 21.117], [3.779, 2.514, 21.004]]}}, {"contact_face": "(110)", "contact_strains_percent": [0.5, -5.3], "area_angstrom2": 38.0, "formula": "C120Co13O12Si27", "electron_barrier_eV": 2.84, "hole_barrier_eV": 2.46, "interface_energy_J_per_m2": -1.35, "rough_electron_barriers_at_the_semiconductors_upper_and_lower_faces_from_the_field_in_its_middle_eV": [2.93, 2.74], "k_mesh": [6, 4, 1], "largest_force_eV_per_angstrom": 0.205, "relaxation_settled": true, "thickest_mixed_layer_angstrom": 0.0, "contact_atoms": 40, "contact_atoms_over_3.6_angstrom_from_the_semiconductors": 30, "structure_from_the_learned_potential": {"lattice_angstrom": [[5.035, 0.0, 0.0], [0.0, 7.553, 0.0], [0.02, 2.862, 33.71]], "species": ["Si", "Si", "Si", "Si", "Co", "Co", "Co", "Si", "Si", "Si", "Si", "Co", "O", "O", "O", "O", "O", "O", "C", "C", "C", "C", "C", "C", "C", "C", "C", "C", "C", "C", "C", "C", "C", "C", "C", "C", "C", "C", "C", "C", "C", "C", "C", "C", "C", "C", "C", "C", "C", "C", "C", "C", "C", "C", "C", "C", "C", "C", "C", "C", "C", "C", "C", "C", "C", "C", "C", "C", "C", "C", "C", "C", "C", "C", "C", "C", "C", "C", "C", "C", "C", "C", "C", "C", "C", "C", "C", "C", "C", "C", "C", "C", "C", "C", "C", "C", "C", "C", "C", "C", "C", "C", "C", "C", "C", "C", "C", "C", "C", "C", "C", "C", "C", "C", "C", "C", "C", "C", "C", "C", "C", "C", "C", "C", "C", "C", "C", "C", "C", "C", "C", "C", "C", "C", "C", "C", "C", "C", "O", "O", "O", "O", "O", "O", "Si", "Si", "Si", "Co", "Co", "Si", "Si", "Co", "Si", "Si", "Co", "Co", "Si", "Si", "Si", "Si", "Co", "Co", "Si", "Si", "Si", "Si", "Co", "Co", "Si", "Si", "Si", "Si"], "cartesian_positions_angstrom": [[3.773, 5.046, -13.661], [1.265, 5.046, -13.65], [3.789, 1.262, -13.552], [1.252, 1.261, -13.551], [2.518, 6.914, -13.473], [2.518, 3.175, -13.425], [5.026, 5.03, -11.891], [1.205, 6.947, -11.702], [3.83, 6.957, -11.7], [3.845, 3.087, -11.682], [1.187, 3.094, -11.685], [5.037, 1.246, -11.63], [1.276, 6.335, -10.158], [3.757, 6.33, -10.162], [3.724, 3.771, -10.157], [1.31, 3.764, -10.153], [5.042, 1.234, -9.659], [2.519, 1.286, -9.646], [4.187, 3.783, -8.874], [1.681, 6.305, -8.862], [0.846, 3.778, -8.871], [3.348, 6.295, -8.866], [3.744, 1.265, -8.821], [1.282, 1.267, -8.823], [3.778, 5.041, -8.04], [1.252, 5.041, -8.045], [3.816, 2.533, -8.003], [1.218, 2.53, -7.996], [3.734, 7.549, -8.006], [1.294, 7.554, -7.999], [2.518, 2.552, -7.139], [5.03, 7.528, -7.144], [5.033, 5.104, -7.131], [2.513, 4.976, -7.134], [5.033, 2.497, -7.072], [2.517, 0.026, -7.074], [2.517, 3.776, -6.225], [5.03, 3.797, -6.229], [5.035, 6.305, -6.224], [2.517, 6.286, -6.23], [2.516, 1.274, -6.219], [5.035, 1.246, -6.219], [1.254, 3.779, -5.34], [3.772, 6.298, -5.337], [3.776, 3.777, -5.337], [1.26, 6.293, -5.338], [1.258, 1.264, -5.333], [3.776, 1.262, -5.339], [1.255, 2.522, -4.448], [3.777, 5.038, -4.453], [1.262, 7.556, -4.452], [1.259, 5.036, -4.45], [3.781, 2.516, -4.449], [3.773, 7.56, -4.449], [2.518, 0.0, -3.561], [2.518, 2.518, -3.561], [2.518, 5.036, -3.561], [0.0, 0.0, -3.561], [0.0, 2.518, -3.561], [0.0, 5.036, -3.561], [2.518, 1.259, -2.67], [2.518, 3.777, -2.67], [2.518, 6.294, -2.67], [0.0, 1.259, -2.67], [0.0, 3.777, -2.67], [5.036, 6.294, -2.67], [3.777, 6.294, -1.78], [3.777, 1.259, -1.78], [3.777, 3.777, -1.78], [1.259, 6.294, -1.78], [1.259, 1.259, -1.78], [1.259, 3.777, -1.78], [3.777, 7.553, -0.89], [3.777, 2.518, -0.89], [3.777, 5.036, -0.89], [1.259, 7.553, -0.89], [1.259, 2.518, -0.89], [1.259, 5.036, -0.89], [0.0, 5.036, 0.0], [0.0, 0.0, 0.0], [0.0, 2.518, 0.0], [2.518, 5.036, 0.0], [2.518, 0.0, 0.0], [2.518, 2.518, 0.0], [0.0, 6.294, 0.89], [0.0, 1.259, 0.89], [0.0, 3.777, 0.89], [2.518, 6.294, 0.89], [2.518, 1.259, 0.89], [2.518, 3.777, 0.89], [1.259, 3.777, 1.78], [1.259, 6.294, 1.78], [1.259, 1.259, 1.78], [3.777, 3.777, 1.78], [3.777, 6.294, 1.78], [3.777, 1.259, 1.78], [1.259, 5.036, 2.67], [1.259, 7.553, 2.67], [1.259, 2.518, 2.67], [3.777, 5.036, 2.67], [3.777, 7.553, 2.67], [3.777, 2.518, 2.67], [2.518, 2.518, 3.561], [2.518, 5.036, 3.561], [2.518, 0.0, 3.561], [5.036, 2.518, 3.561], [5.036, 5.036, 3.561], [5.036, 0.0, 3.561], [0.008, 3.777, 4.446], [2.508, 3.778, 4.448], [0.004, 1.258, 4.453], [2.511, 1.256, 4.454], [2.513, 6.296, 4.454], [0.01, 6.294, 4.456], [3.777, 3.776, 5.298], [3.776, 1.26, 5.31], [3.777, 6.29, 5.312], [1.259, 3.774, 5.364], [1.261, 1.25, 5.373], [1.266, 6.301, 5.38], [3.769, 2.544, 6.168], [3.778, 7.551, 6.169], [3.76, 5.008, 6.175], [1.265, 2.495, 6.269], [1.27, 5.052, 6.274], [1.269, 7.555, 6.317], [5.012, 2.511, 7.107], [5.01, 5.042, 7.118], [2.573, 2.508, 7.134], [2.56, 5.032, 7.146], [4.968, 7.545, 7.135], [2.601, 7.547, 7.158], [4.85, 3.779, 7.824], [4.628, 1.263, 7.924], [2.981, 1.264, 7.962], [2.948, 6.283, 7.97], [4.604, 6.287, 7.97], [2.534, 3.756, 8.018], [3.925, 3.785, 8.771], [1.62, 3.743, 9.006], [2.544, 6.24, 9.285], [0.044, 1.306, 9.238], [2.642, 1.331, 9.311], [4.987, 6.27, 9.297], [1.258, 2.882, 10.47], [3.746, 5.992, 10.398], [3.887, 1.651, 10.428], [4.291, 3.793, 10.885], [2.524, 2.273, 12.208], [1.095, 4.269, 12.448], [3.876, 0.294, 12.36], [2.62, 5.979, 12.426], [1.315, 0.324, 12.463], [3.673, 4.089, 12.886], [5.113, 4.104, 14.495], [5.065, 0.35, 14.313], [1.317, 6.026, 14.396], [1.328, 2.229, 14.303], [3.808, 2.195, 14.419], [3.813, 6.024, 14.442], [2.55, 6.025, 16.338], [2.538, 2.234, 16.289], [3.816, 0.352, 16.285], [3.82, 4.13, 16.366], [1.298, 4.134, 16.397], [1.275, 0.355, 16.276], [5.059, 0.349, 18.194], [5.057, 4.127, 18.289], [1.295, 2.242, 18.228], [1.297, 6.013, 18.256], [3.792, 6.011, 18.262], [3.789, 2.242, 18.227]]}, "structure_relaxed_in_r2scan": {"lattice_angstrom": [[5.035, 0.0, 0.0], [0.0, 7.553, 0.0], [0.01, 2.83, 33.857]], "species": ["Si", "Si", "Si", "Si", "Co", "Co", "Co", "Si", "Si", "Si", "Si", "Co", "O", "O", "O", "O", "O", "O", "C", "C", "C", "C", "C", "C", "C", "C", "C", "C", "C", "C", "C", "C", "C", "C", "C", "C", "C", "C", "C", "C", "C", "C", "C", "C", "C", "C", "C", "C", "C", "C", "C", "C", "C", "C", "C", "C", "C", "C", "C", "C", "C", "C", "C", "C", "C", "C", "C", "C", "C", "C", "C", "C", "C", "C", "C", "C", "C", "C", "C", "C", "C", "C", "C", "C", "C", "C", "C", "C", "C", "C", "C", "C", "C", "C", "C", "C", "C", "C", "C", "C", "C", "C", "C", "C", "C", "C", "C", "C", "C", "C", "C", "C", "C", "C", "C", "C", "C", "C", "C", "C", "C", "C", "C", "C", "C", "C", "C", "C", "C", "C", "C", "C", "C", "C", "C", "C", "C", "C", "O", "O", "O", "O", "O", "O", "Si", "Si", "Si", "Co", "Co", "Si", "Si", "Co", "Si", "Si", "Co", "Co", "Si", "Si", "Si", "Si", "Co", "Co", "Si", "Si", "Si", "Si", "Co", "Co", "Si", "Si", "Si", "Si"], "cartesian_positions_angstrom": [[3.635, 5.033, -14.085], [1.096, 5.028, -13.728], [3.787, 1.247, -13.627], [1.264, 1.253, -13.651], [2.495, 6.858, -13.46], [2.504, 3.201, -13.426], [4.503, 5.01, -12.188], [1.04, 6.685, -11.778], [3.748, 7.086, -11.676], [3.758, 2.939, -11.654], [1.017, 3.353, -11.777], [5.103, 1.239, -11.719], [1.27, 6.341, -10.157], [3.753, 6.36, -10.152], [3.715, 3.742, -10.15], [1.307, 3.724, -10.158], [5.075, 1.227, -9.666], [2.535, 1.286, -9.656], [4.185, 3.766, -8.882], [1.677, 6.3, -8.88], [0.843, 3.772, -8.895], [3.348, 6.305, -8.871], [3.754, 1.257, -8.827], [1.277, 1.259, -8.828], [3.777, 5.036, -8.054], [1.259, 5.034, -8.056], [3.818, 2.522, -8.008], [1.224, 2.527, -8.011], [3.74, 7.546, -8.004], [1.302, 7.547, -8.006], [2.517, 2.545, -7.143], [5.038, 7.53, -7.145], [5.038, 5.095, -7.144], [2.518, 4.975, -7.142], [5.038, 2.489, -7.085], [2.519, 0.027, -7.076], [2.52, 3.772, -6.232], [5.038, 3.788, -6.243], [5.035, 6.301, -6.235], [2.519, 6.282, -6.236], [2.518, 1.274, -6.219], [5.035, 1.245, -6.223], [1.256, 3.778, -5.345], [3.776, 6.291, -5.344], [3.783, 3.778, -5.346], [1.261, 6.292, -5.346], [1.257, 1.258, -5.334], [3.777, 1.26, -5.333], [1.255, 2.519, -4.45], [3.777, 5.034, -4.452], [1.263, 7.551, -4.45], [1.259, 5.036, -4.453], [3.78, 2.521, -4.45], [3.773, 7.552, -4.45], [2.518, 0.0, -3.561], [2.518, 2.518, -3.561], [2.518, 5.036, -3.561], [0.0, 0.0, -3.561], [0.0, 2.518, -3.561], [0.0, 5.036, -3.561], [2.518, 1.259, -2.67], [2.518, 3.777, -2.67], [2.518, 6.294, -2.67], [0.0, 1.259, -2.67], [0.0, 3.777, -2.67], [5.036, 6.294, -2.67], [3.777, 6.294, -1.78], [3.777, 1.259, -1.78], [3.777, 3.777, -1.78], [1.259, 6.294, -1.78], [1.259, 1.259, -1.78], [1.259, 3.777, -1.78], [3.777, 7.553, -0.89], [3.777, 2.518, -0.89], [3.777, 5.036, -0.89], [1.259, 7.553, -0.89], [1.259, 2.518, -0.89], [1.259, 5.036, -0.89], [0.0, 5.036, 0.0], [0.0, 0.0, 0.0], [0.0, 2.518, 0.0], [2.518, 5.036, 0.0], [2.518, 0.0, 0.0], [2.518, 2.518, 0.0], [0.0, 6.294, 0.89], [0.0, 1.259, 0.89], [0.0, 3.777, 0.89], [2.518, 6.294, 0.89], [2.518, 1.259, 0.89], [2.518, 3.777, 0.89], [1.259, 3.777, 1.78], [1.259, 6.294, 1.78], [1.259, 1.259, 1.78], [3.777, 3.777, 1.78], [3.777, 6.294, 1.78], [3.777, 1.259, 1.78], [1.259, 5.036, 2.67], [1.259, 7.553, 2.67], [1.259, 2.518, 2.67], [3.777, 5.036, 2.67], [3.777, 7.553, 2.67], [3.777, 2.518, 2.67], [2.518, 2.518, 3.561], [2.518, 5.036, 3.561], [2.518, 0.0, 3.561], [5.036, 2.518, 3.561], [5.036, 5.036, 3.561], [5.036, 0.0, 3.561], [0.011, 3.778, 4.448], [2.516, 3.779, 4.444], [0.005, 1.258, 4.452], [2.511, 1.255, 4.449], [2.51, 6.297, 4.453], [0.002, 6.293, 4.457], [3.779, 3.777, 5.299], [3.773, 1.261, 5.306], [3.77, 6.291, 5.317], [1.27, 3.78, 5.37], [1.263, 1.251, 5.376], [1.262, 6.305, 5.382], [3.774, 2.54, 6.162], [3.779, 7.555, 6.168], [3.768, 5.01, 6.178], [1.276, 2.5, 6.273], [1.266, 5.057, 6.285], [1.268, 7.556, 6.326], [5.004, 2.523, 7.093], [4.998, 5.044, 7.123], [2.58, 2.512, 7.141], [2.561, 5.029, 7.154], [4.971, 7.555, 7.149], [2.604, 7.557, 7.157], [4.881, 3.781, 7.856], [4.637, 1.284, 7.932], [2.992, 1.268, 7.963], [2.945, 6.29, 7.965], [4.591, 6.291, 7.98], [2.58, 3.754, 8.059], [3.884, 3.779, 8.768], [1.653, 3.74, 9.052], [2.535, 6.271, 9.268], [0.048, 1.355, 9.248], [2.646, 1.323, 9.297], [4.971, 6.274, 9.301], [1.252, 2.809, 10.464], [3.716, 6.067, 10.435], [3.862, 1.679, 10.466], [4.326, 3.842, 10.879], [2.486, 2.239, 12.213], [1.098, 4.198, 12.459], [3.86, 0.262, 12.334], [2.618, 5.923, 12.424], [1.355, 0.26, 12.49], [3.666, 4.035, 12.869], [5.07, 4.069, 14.496], [5.054, 0.31, 14.271], [1.3, 5.966, 14.395], [1.301, 2.203, 14.312], [3.773, 2.152, 14.424], [3.79, 5.981, 14.458], [2.515, 5.971, 16.349], [2.508, 2.2, 16.311], [3.8, 0.306, 16.239], [3.803, 4.085, 16.368], [1.258, 4.088, 16.402], [1.246, 0.31, 16.236], [5.034, 0.307, 18.132], [5.049, 4.085, 18.341], [1.275, 2.188, 18.268], [1.277, 5.979, 18.288], [3.77, 5.932, 18.237], [3.764, 2.233, 18.217]]}}], "notes_on_the_results": {"notes": ["the search could add or remove atoms at the chemical potentials given, as if from a reservoir, and the interface energy includes what that gained; had the two crystals been their only source, with pure elements left over, the same cells would give −1.56 J/m², or less if those elements reacted in turn"]}, "run_times": ["structure search with the learned potential PET-MAD, 4 runs (126 to 262 atoms): 1,018 to 2,425 s each on 16 vCPUs (AMD EPYC).", "r²SCAN relaxation in our DFT code, 2 runs (126 to 172 atoms): 280 to 451 s each on 16 vCPUs (AMD EPYC).", "r²SCAN single point in our DFT code, 2 runs (126 to 172 atoms): 343 to 648 s each on 16 vCPUs (AMD EPYC)."]}